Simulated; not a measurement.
{"material": "ZrCu₅ on 4H-SiC(000-1)", "family": "contacts to silicon carbide", "design": {"semiconductor": "4H-SiC", "face": "(000-1)", "contact": "ZrCu5"}, "name": "ZrCu₅ on 4H-SiC(000-1)", "semiconductor": "4H-SiC", "semiconductor_face": "(000-1)", "contact": "ZrCu5", "contact_structure": "relaxed from COD 1524372", "contact_space_group": "F-43m", "spin": "none, so any magnetic order is left out", "terminating_element": null, "segregated_element": null, "method": "Periodic cells of alternating semiconductor and contact, each with two interfaces and its own orientation of the contact, which takes the strain. The learned potential PET-MAD chose each cell's endings and arrangement. Our DFT code then relaxed all but the semiconductor's middle in r²SCAN (PAW, 480 eV). A barrier joins r²SCAN's Fermi level to the bulk's HSE06 band edges through the electrostatic potential in that middle, with spin–orbit coupling in the valence edge. It is the named face's, and the interface energy is the mean of that face's and the opposite one's. The interface energy is against the bulk semiconductor and the strained contact, whose strain energy is the learned potential's, at the chemical potentials given, which are in the middle of any range that is left free, and against the pure element for any added atoms. That with no reservoir has each cell at the potentials that favour it least, of those that the two crystals allow. A relaxation has settled once its forces are under 0.12 eV/Å and the next step promises under 0.03 eV, or once they are under 0.35 eV/Å and two steps have gained under 0.03 eV.", "check_against_measurements": {"summary": "This method failed its comparison with measurements on such contacts. Against 8 published barriers of cleanly laid or reacted contacts on bare 6H-SiC, it was 0.39 eV off (root mean square), and 0.18 eV too high on average. Seven more, on oxygen-covered 3C-SiC, were 0.71 eV too low. Over all 15, the difference between two contacts was 0.51 eV off, which is worse than the 0.41 eV of predicting none, and had the right sign in only 12 of 23 pairs that differ by 0.2 eV or more. Most compounds, and interface energies, are unchecked. The calculated gaps are 0.11 to 0.14 eV under the measured ones in Hara's thesis (Kyoto University). So these values are this method's, and aren't known to be a real contact's.", "properties": {}}, "notes": ["on this polar face the barrier is rough, as the potential's slope in the semiconductor's middle is followed in a straight line to the face", "every interface is clean and at 0 K; the search lets the outer 3 to 4 Å of each crystal mix, which for a reactive metal can take up most or all of the contact, as that may be only 11 Å thick", "the search is short and can miss the lowest arrangement, and the barriers have no image lowering or band bending", "the k-mesh is shifted to leave out the zone's centre, so states at a band's very edge aren't sampled; a negative barrier means that the Fermi level lies in the band, and its size is rough", "VASP supplied the band edges' small steps from the k-mesh to the true extrema, and the spin–orbit shift", "the search could add or remove outer atoms, so the element that meets the contact needn't be the one that usually ends this face"], "electron_barrier_eV": 1.71, "hole_barrier_eV": 1.43, "hse06_band_gap_eV": 3.14, "interface_energy_J_per_m2": 1.56, "interface_energy_with_no_reservoir_J_per_m2": 1.84, "values_are": "means over the cells", "cells_without_a_result": 0, "barrier_standard_error_eV": 0.19, "barrier_standard_error_is": "from the 0.27 eV by which such a contact's cells usually scatter", "chemical_potentials_against_the_elements_eV": {"Si": -0.36, "C": -0.36, "Zr": -0.41, "Cu": -0.08}, "cells": [{"contact_face": "(111)", "contact_strains_percent": [-2.6, -2.6], "area_angstrom2": 57.4, "formula": "C63Cu49Si65Zr12", "electron_barrier_eV": 1.67, "hole_barrier_eV": 1.47, "interface_energy_J_per_m2": 1.68, "rough_electron_barrier_at_the_opposite_face_eV": 0.9, "k_mesh": [4, 4, 1], "largest_force_eV_per_angstrom": 0.135, "relaxation_settled": true, "thickest_mixed_layer_angstrom": 0.6, "contact_atoms": 61, "contact_atoms_over_3.6_angstrom_from_the_semiconductors": 39, "structure_from_the_learned_potential": {"lattice_angstrom": [[6.152, 5.327, 0.0], [-7.689, 2.664, 0.0], [1.097, -3.103, 37.286]], "species": ["Cu", "Cu", "Cu", "Cu", "Cu", "Cu", "Cu", "Cu", "Cu", "Cu", "Cu", "Cu", "Si", "Zr", "Zr", "Zr", "Cu", "Cu", "Cu", "Si", "Si", "Si", "Si", "Si", "Si", "Si", "C", "C", "C", "C", "C", "C", "C", "Si", "Si", "Si", "Si", "Si", "Si", "Si", "C", "C", "C", "C", "C", "C", "C", "Si", "Si", "Si", "Si", "Si", "Si", "Si", "C", "C", "C", "C", "C", "C", "C", "Si", "Si", "Si", "Si", "Si", "Si", "Si", "C", "C", "C", "C", "C", "C", "C", "Si", "Si", "Si", "Si", "Si", "Si", "Si", "C", "C", "C", "C", "C", "C", "C", "Si", "Si", "Si", "Si", "Si", "Si", "Si", "C", "C", "C", "C", "C", "C", "C", "Si", "Si", "Si", "Si", "Si", "Si", "Si", "C", "C", "C", "C", "C", "C", "C", "Si", "Si", "Si", "Si", "Si", "Si", "Si", "C", "C", "C", "C", "C", "C", "C", "Si", "Si", "Si", "Si", "Si", "Si", "Si", "C", "C", "C", "C", "C", "C", "C", "Cu", "Cu", "Cu", "Cu", "Si", "Zr", "Zr", "Zr", "Cu", "Cu", "Cu", "Cu", "Cu", "Cu", "Cu", "Cu", "Cu", "Cu", "Cu", "Cu", "Cu", "Cu", "Cu", "Zr", "Zr", "Zr", "Cu", "Cu", "Cu", "Cu", "Cu", "Cu", "Cu", "Cu", "Cu", "Cu", "Cu", "Cu", "Cu", "Cu", "Cu", "Zr", "Zr", "Zr"], "cartesian_positions_angstrom": [[-2.701, 2.944, -15.304], [1.183, 1.775, -15.142], [1.929, 3.986, -15.119], [4.244, 4.394, -15.033], [-4.956, 2.509, -14.981], [-0.371, 3.553, -15.022], [-1.961, 5.25, -14.948], [-1.148, 7.498, -14.851], [2.792, 6.16, -14.282], [-4.251, 4.695, -14.234], [0.379, 5.621, -13.912], [-1.012, 1.588, -13.89], [5.213, 5.06, -12.68], [-6.195, 3.473, -12.563], [-2.94, 3.238, -12.584], [2.962, 3.758, -12.514], [-1.506, 5.603, -12.448], [-0.025, 3.508, -12.401], [1.605, 6.312, -12.062], [-3.033, 5.321, -10.451], [1.485, 2.698, -10.424], [-1.449, 2.651, -10.393], [-0.001, 5.309, -10.394], [3.091, 5.414, -10.376], [6.096, 5.293, -10.368], [-4.614, 2.637, -10.36], [3.083, 3.573, -9.867], [-6.175, 3.553, -9.851], [-3.052, 3.54, -9.835], [-1.534, 6.2, -9.736], [-1.526, 0.907, -9.718], [1.518, 6.212, -9.694], [0.011, 3.572, -9.689], [3.078, 3.564, -7.922], [-3.062, 3.549, -7.904], [-6.162, 3.553, -7.904], [-1.537, 6.21, -7.85], [-1.534, 0.895, -7.844], [1.531, 6.214, -7.832], [0.006, 3.559, -7.826], [-4.612, 4.443, -7.312], [4.607, 4.436, -7.263], [-0.007, 7.115, -7.251], [-3.077, 1.786, -7.253], [0.009, 1.775, -7.248], [-1.544, 4.437, -7.244], [1.552, 4.437, -7.243], [0.005, 1.775, -5.348], [1.545, 4.438, -5.345], [-4.614, 4.443, -5.374], [4.608, 4.438, -5.356], [-3.076, 1.784, -5.35], [-1.542, 4.44, -5.345], [-0.002, 7.111, -5.349], [-6.146, 3.556, -4.727], [3.077, 3.547, -4.726], [-3.082, 3.556, -4.727], [-1.54, 6.219, -4.727], [-1.539, 0.888, -4.728], [0.0, 3.553, -4.725], [1.538, 6.218, -4.726], [-6.152, 3.552, -2.832], [3.076, 3.552, -2.832], [-3.076, 3.552, -2.832], [-1.538, 6.215, -2.832], [-1.538, 0.888, -2.832], [0.0, 3.552, -2.832], [1.538, 6.215, -2.832], [-4.614, 2.664, -2.209], [-3.076, 5.327, -2.209], [-1.538, 2.664, -2.209], [0.0, 5.327, -2.209], [0.0, 0.0, -2.209], [1.538, 2.664, -2.209], [3.076, 5.327, -2.209], [-4.614, 2.664, -0.315], [-3.076, 5.327, -0.315], [-1.538, 2.664, -0.315], [0.0, 5.327, -0.315], [0.0, 0.0, -0.315], [1.538, 2.664, -0.315], [3.076, 5.327, -0.315], [-6.152, 3.552, 0.315], [3.076, 3.552, 0.315], [-3.076, 3.552, 0.315], [-1.538, 6.215, 0.315], [-1.538, 0.888, 0.315], [0.0, 3.552, 0.315], [1.538, 6.215, 0.315], [-6.152, 3.552, 2.203], [3.076, 3.552, 2.203], [-3.076, 3.552, 2.203], [-1.538, 6.215, 2.203], [-1.538, 0.888, 2.203], [0.0, 3.552, 2.203], [1.538, 6.215, 2.203], [0.0, 1.776, 2.826], [1.538, 4.44, 2.826], [-4.614, 4.44, 2.826], [4.614, 4.44, 2.826], [-3.076, 1.776, 2.826], [-1.538, 4.44, 2.826], [0.0, 7.103, 2.826], [0.0, 1.774, 4.722], [1.536, 4.439, 4.722], [-4.613, 4.44, 4.722], [4.61, 4.439, 4.722], [-3.076, 1.776, 4.717], [-1.536, 4.436, 4.722], [0.002, 7.106, 4.722], [-6.148, 3.556, 5.359], [3.069, 3.551, 5.36], [-3.075, 3.547, 5.353], [-1.538, 6.214, 5.345], [-1.542, 0.888, 5.353], [0.003, 3.545, 5.359], [1.54, 6.217, 5.353], [-1.538, 6.212, 7.224], [-1.544, 0.89, 7.239], [1.544, 6.215, 7.239], [-3.078, 3.542, 7.239], [-6.146, 3.561, 7.249], [3.062, 3.548, 7.25], [0.007, 3.538, 7.249], [-0.0, 0.008, 7.832], [-3.086, 5.32, 7.833], [0.009, 5.319, 7.833], [-4.617, 2.662, 7.88], [-1.536, 2.663, 7.88], [3.076, 5.322, 7.88], [1.537, 2.661, 7.927], [0.001, -0.005, 9.708], [-3.073, 5.325, 9.708], [-0.0, 5.324, 9.708], [-4.62, 2.66, 9.78], [-1.535, 2.667, 9.779], [3.08, 5.318, 9.779], [1.539, 2.661, 9.872], [-1.536, 6.212, 10.247], [-1.526, 0.875, 10.409], [-3.073, 3.564, 10.411], [1.524, 6.207, 10.411], [-6.179, 3.544, 10.458], [0.01, 3.573, 10.458], [3.094, 3.527, 10.457], [-3.079, 1.774, 11.958], [3.861, 4.58, 12.074], [-5.654, 2.355, 12.077], [-1.285, 3.715, 12.077], [-1.539, 6.212, 12.168], [-0.227, 1.164, 12.404], [-3.966, 4.549, 12.407], [1.121, 4.947, 12.412], [3.329, 5.777, 14.117], [-2.061, 2.652, 14.117], [-4.35, 2.212, 14.118], [-2.823, 6.693, 14.19], [-5.888, 3.996, 14.205], [-0.481, 7.084, 14.19], [2.555, 3.553, 14.205], [0.255, 3.096, 14.209], [-1.315, 4.858, 14.192], [-0.514, 0.894, 15.579], [1.023, 5.322, 15.581], [-3.598, 4.438, 15.58], [-1.538, 6.21, 16.161], [1.542, 2.661, 16.176], [-3.083, 1.771, 16.121], [-1.036, 3.55, 16.652], [-5.636, 2.658, 16.652], [3.587, 4.446, 16.646], [-1.784, 1.327, 18.13], [-0.252, 5.763, 18.187], [-4.862, 4.879, 18.193], [-1.795, 7.552, 18.172], [1.279, 4.002, 18.177], [-3.338, 3.119, 18.144], [0.507, 1.769, 18.169], [2.03, 6.204, 18.152], [-2.575, 5.319, 18.171], [-1.023, 3.549, 19.603], [-5.669, 2.659, 19.613], [3.58, 4.439, 19.572], [-0.499, 0.914, 20.15], [1.008, 5.267, 20.198], [-3.59, 4.466, 20.192], [-1.553, 6.18, 20.644], [1.527, 2.663, 20.669], [-3.085, 1.775, 20.534]]}, "structure_relaxed_in_r2scan": {"lattice_angstrom": [[6.152, 5.327, 0.0], [-7.689, 2.664, 0.0], [1.17, -3.059, 37.333]], "species": ["Cu", "Cu", "Cu", "Cu", "Cu", "Cu", "Cu", "Cu", "Cu", "Cu", "Cu", "Cu", "Si", "Zr", "Zr", "Zr", "Cu", "Cu", "Cu", "Si", "Si", "Si", "Si", "Si", "Si", "Si", "C", "C", "C", "C", "C", "C", "C", "Si", "Si", "Si", "Si", "Si", "Si", "Si", "C", "C", "C", "C", "C", "C", "C", "Si", "Si", "Si", "Si", "Si", "Si", "Si", "C", "C", "C", "C", "C", "C", "C", "Si", "Si", "Si", "Si", "Si", "Si", "Si", "C", "C", "C", "C", "C", "C", "C", "Si", "Si", "Si", "Si", "Si", "Si", "Si", "C", "C", "C", "C", "C", "C", "C", "Si", "Si", "Si", "Si", "Si", "Si", "Si", "C", "C", "C", "C", "C", "C", "C", "Si", "Si", "Si", "Si", "Si", "Si", "Si", "C", "C", "C", "C", "C", "C", "C", "Si", "Si", "Si", "Si", "Si", "Si", "Si", "C", "C", "C", "C", "C", "C", "C", "Si", "Si", "Si", "Si", "Si", "Si", "Si", "C", "C", "C", "C", "C", "C", "C", "Cu", "Cu", "Cu", "Cu", "Si", "Zr", "Zr", "Zr", "Cu", "Cu", "Cu", "Cu", "Cu", "Cu", "Cu", "Cu", "Cu", "Cu", "Cu", "Cu", "Cu", "Cu", "Cu", "Zr", "Zr", "Zr", "Cu", "Cu", "Cu", "Cu", "Cu", "Cu", "Cu", "Cu", "Cu", "Cu", "Cu", "Cu", "Cu", "Cu", "Cu", "Zr", "Zr", "Zr"], "cartesian_positions_angstrom": [[-2.736, 2.912, -15.319], [1.136, 1.758, -15.16], [1.887, 3.947, -15.082], [4.215, 4.384, -15.067], [-4.99, 2.49, -15.026], [-0.426, 3.514, -15.006], [-1.988, 5.237, -14.973], [-1.169, 7.479, -14.86], [2.731, 6.128, -14.39], [-4.275, 4.672, -14.238], [0.352, 5.605, -13.964], [-1.067, 1.486, -13.935], [5.291, 4.984, -12.676], [-6.178, 3.47, -12.602], [-2.942, 3.19, -12.571], [3.012, 3.754, -12.496], [-1.485, 5.501, -12.474], [-0.016, 3.434, -12.474], [1.599, 6.272, -12.116], [-3.015, 5.31, -10.47], [1.486, 2.7, -10.44], [-1.429, 2.669, -10.398], [-0.004, 5.324, -10.411], [3.079, 5.436, -10.386], [6.088, 5.287, -10.376], [-4.611, 2.637, -10.375], [3.093, 3.574, -9.882], [-6.176, 3.554, -9.852], [-3.048, 3.538, -9.822], [-1.535, 6.208, -9.719], [-1.522, 0.917, -9.725], [1.514, 6.221, -9.673], [0.026, 3.585, -9.681], [3.082, 3.568, -7.925], [-3.058, 3.547, -7.899], [-6.158, 3.557, -7.897], [-1.535, 6.214, -7.849], [-1.532, 0.899, -7.851], [1.529, 6.219, -7.82], [0.012, 3.564, -7.827], [-4.607, 4.448, -7.308], [4.61, 4.441, -7.26], [-0.006, 7.122, -7.239], [-3.073, 1.785, -7.245], [0.01, 1.779, -7.243], [-1.539, 4.441, -7.24], [1.557, 4.44, -7.237], [0.008, 1.775, -5.346], [1.548, 4.439, -5.344], [-4.612, 4.446, -5.372], [4.609, 4.44, -5.356], [-3.072, 1.786, -5.348], [-1.54, 4.442, -5.346], [-0.001, 7.112, -5.345], [-6.144, 3.557, -4.725], [3.079, 3.55, -4.725], [-3.079, 3.558, -4.726], [-1.539, 6.22, -4.725], [-1.536, 0.889, -4.726], [0.001, 3.553, -4.725], [1.541, 6.219, -4.725], [-6.152, 3.552, -2.832], [3.076, 3.552, -2.832], [-3.076, 3.552, -2.832], [-1.538, 6.215, -2.832], [-1.538, 0.888, -2.832], [0.0, 3.552, -2.832], [1.538, 6.215, -2.832], [-4.614, 2.664, -2.209], [-3.076, 5.327, -2.209], [-1.538, 2.664, -2.209], [0.0, 5.327, -2.209], [0.0, 0.0, -2.209], [1.538, 2.664, -2.209], [3.076, 5.327, -2.209], [-4.614, 2.664, -0.315], [-3.076, 5.327, -0.315], [-1.538, 2.664, -0.315], [0.0, 5.327, -0.315], [0.0, 0.0, -0.315], [1.538, 2.664, -0.315], [3.076, 5.327, -0.315], [-6.152, 3.552, 0.315], [3.076, 3.552, 0.315], [-3.076, 3.552, 0.315], [-1.538, 6.215, 0.315], [-1.538, 0.888, 0.315], [0.0, 3.552, 0.315], [1.538, 6.215, 0.315], [-6.152, 3.552, 2.203], [3.076, 3.552, 2.203], [-3.076, 3.552, 2.203], [-1.538, 6.215, 2.203], [-1.538, 0.888, 2.203], [0.0, 3.552, 2.203], [1.538, 6.215, 2.203], [0.0, 1.776, 2.826], [1.538, 4.44, 2.826], [-4.614, 4.44, 2.826], [4.614, 4.44, 2.826], [-3.076, 1.776, 2.826], [-1.538, 4.44, 2.826], [0.0, 7.103, 2.826], [0.0, 1.773, 4.723], [1.534, 4.44, 4.722], [-4.61, 4.442, 4.723], [4.611, 4.438, 4.723], [-3.077, 1.774, 4.717], [-1.537, 4.437, 4.723], [0.001, 7.108, 4.723], [-6.147, 3.558, 5.354], [3.069, 3.554, 5.352], [-3.075, 3.546, 5.348], [-1.537, 6.215, 5.341], [-1.543, 0.888, 5.348], [0.001, 3.546, 5.354], [1.538, 6.218, 5.349], [-1.539, 6.215, 7.225], [-1.542, 0.889, 7.237], [1.543, 6.218, 7.237], [-3.077, 3.545, 7.237], [-6.151, 3.565, 7.25], [3.066, 3.547, 7.248], [0.008, 3.543, 7.25], [-0.004, 0.006, 7.836], [-3.08, 5.32, 7.834], [0.008, 5.327, 7.832], [-4.618, 2.665, 7.868], [-1.537, 2.664, 7.868], [3.075, 5.324, 7.868], [1.539, 2.666, 7.916], [-0.007, -0.001, 9.719], [-3.072, 5.322, 9.714], [0.0, 5.332, 9.713], [-4.628, 2.668, 9.77], [-1.523, 2.671, 9.77], [3.078, 5.31, 9.77], [1.537, 2.662, 9.869], [-1.539, 6.214, 10.257], [-1.532, 0.884, 10.412], [-3.076, 3.558, 10.409], [1.531, 6.208, 10.41], [-6.188, 3.534, 10.43], [0.005, 3.591, 10.43], [3.107, 3.526, 10.432], [-3.065, 1.77, 11.947], [3.803, 4.519, 12.097], [-5.678, 2.428, 12.09], [-1.205, 3.691, 12.094], [-1.547, 6.208, 12.176], [-0.302, 1.095, 12.51], [-3.879, 4.501, 12.478], [1.11, 5.027, 12.479], [3.308, 5.777, 14.135], [-2.047, 2.64, 14.133], [-4.345, 2.228, 14.123], [-2.824, 6.712, 14.184], [-5.882, 4.0, 14.226], [-0.459, 7.071, 14.178], [2.55, 3.551, 14.214], [0.255, 3.093, 14.229], [-1.33, 4.852, 14.182], [-0.51, 0.887, 15.618], [1.023, 5.323, 15.61], [-3.587, 4.43, 15.618], [-1.537, 6.214, 16.147], [1.544, 2.662, 16.197], [-3.083, 1.785, 16.135], [-1.028, 3.555, 16.65], [-5.637, 2.655, 16.652], [3.583, 4.434, 16.638], [-1.783, 1.323, 18.156], [-0.247, 5.763, 18.202], [-4.858, 4.892, 18.225], [-1.782, 7.558, 18.173], [1.273, 4.008, 18.201], [-3.334, 3.133, 18.174], [0.51, 1.775, 18.192], [2.032, 6.213, 18.182], [-2.572, 5.33, 18.195], [-1.027, 3.558, 19.663], [-5.652, 2.672, 19.655], [3.586, 4.443, 19.595], [-0.48, 0.914, 20.177], [1.025, 5.284, 20.236], [-3.598, 4.486, 20.242], [-1.532, 6.195, 20.607], [1.524, 2.652, 20.66], [-3.066, 1.773, 20.558]]}}, {"contact_face": "(111)", "contact_strains_percent": [-4.4, -4.4], "area_angstrom2": 73.7, "formula": "C72Cu68Si77Zr17", "electron_barrier_eV": 1.75, "hole_barrier_eV": 1.38, "interface_energy_J_per_m2": 1.44, "rough_electron_barrier_at_the_opposite_face_eV": 1.3, "k_mesh": [4, 4, 1], "largest_force_eV_per_angstrom": 0.11, "relaxation_settled": true, "thickest_mixed_layer_angstrom": 0.0, "contact_atoms": 85, "contact_atoms_over_3.6_angstrom_from_the_semiconductors": 61, "structure_from_the_learned_potential": {"lattice_angstrom": [[9.227, 0.0, 0.0], [4.614, 7.991, 0.0], [0.917, 3.867, 36.405]], "species": ["Cu", "Cu", "Cu", "Cu", "Cu", "Cu", "Cu", "Cu", "Cu", "Cu", "Cu", "Cu", "Cu", "Cu", "Cu", "Cu", "Cu", "Cu", "Cu", "Cu", "Zr", "Zr", "Zr", "Zr", "Si", "Si", "Si", "Si", "Si", "Si", "Si", "Si", "C", "C", "C", "C", "C", "C", "C", "C", "C", "Si", "Si", "Si", "Si", "Si", "Si", "Si", "Si", "Si", "C", "C", "C", "C", "C", "C", "C", "C", "C", "Si", "Si", "Si", "Si", "Si", "Si", "Si", "Si", "Si", "C", "C", "C", "C", "C", "C", "C", "C", "C", "Si", "Si", "Si", "Si", "Si", "Si", "Si", "Si", "Si", "C", "C", "C", "C", "C", "C", "C", "C", "C", "Si", "Si", "Si", "Si", "Si", "Si", "Si", "Si", "Si", "C", "C", "C", "C", "C", "C", "C", "C", "C", "Si", "Si", "Si", "Si", "Si", "Si", "Si", "Si", "Si", "C", "C", "C", "C", "C", "C", "C", "C", "C", "Si", "Si", "Si", "Si", "Si", "Si", "Si", "Si", "Si", "C", "C", "C", "C", "C", "C", "C", "C", "C", "Si", "Si", "Si", "Si", "Si", "Si", "Si", "Si", "Si", "C", "C", "C", "C", "C", "C", "C", "C", "C", "Si", "Si", "Si", "Si", "Si", "Si", "Cu", "Zr", "Zr", "Cu", "Cu", "Cu", "Cu", "Cu", "Cu", "Zr", "Zr", "Zr", "Cu", "Cu", "Cu", "Cu", "Cu", "Cu", "Cu", "Cu", "Cu", "Cu", "Cu", "Cu", "Cu", "Cu", "Cu", "Cu", "Cu", "Cu", "Cu", "Cu", "Cu", "Zr", "Zr", "Zr", "Zr", "Cu", "Cu", "Cu", "Cu", "Cu", "Cu", "Cu", "Cu", "Cu", "Cu", "Cu", "Cu", "Cu", "Cu", "Cu", "Cu", "Cu", "Cu", "Cu", "Cu", "Zr", "Zr", "Zr", "Zr"], "cartesian_positions_angstrom": [[8.68, 2.094, -14.789], [5.234, 0.053, -14.764], [8.723, 6.094, -14.777], [7.538, 4.082, -14.754], [4.052, 2.094, -14.737], [6.366, 6.098, -14.745], [6.386, 2.088, -14.75], [0.61, 0.067, -14.751], [1.784, 2.107, -14.751], [11.015, 6.071, -14.649], [2.936, 4.095, -14.538], [4.075, 6.068, -14.536], [9.851, 4.096, -13.402], [7.532, 0.08, -13.398], [5.246, 4.076, -13.297], [2.884, 0.114, -13.316], [7.543, 2.753, -12.719], [10.096, 6.604, -12.533], [2.902, 2.818, -12.526], [5.166, 6.74, -12.529], [5.163, 1.296, -12.448], [7.616, 5.546, -12.45], [9.864, 1.414, -12.418], [3.093, 5.323, -11.13], [3.061, 0.012, -10.607], [7.682, 2.673, -10.396], [10.819, 7.916, -10.357], [9.322, 5.326, -10.356], [4.582, 2.773, -10.317], [1.611, 2.758, -10.309], [6.047, 5.308, -10.313], [4.573, 7.888, -10.307], [4.612, 0.898, -9.907], [7.683, 6.218, -9.905], [1.532, 0.895, -9.887], [9.235, 3.554, -9.736], [7.696, 0.886, -9.737], [10.79, 6.205, -9.707], [6.161, 3.55, -9.69], [3.091, 3.602, -9.668], [4.581, 6.183, -9.669], [4.611, 0.892, -7.935], [7.688, 6.222, -7.933], [1.536, 0.893, -7.92], [10.788, 6.206, -7.866], [9.232, 3.558, -7.852], [7.69, 0.886, -7.852], [3.08, 3.584, -7.837], [4.59, 6.2, -7.837], [6.153, 3.554, -7.825], [9.221, 7.111, -7.298], [3.075, 1.772, -7.287], [6.157, 7.11, -7.288], [6.142, 1.767, -7.256], [7.694, 4.457, -7.256], [9.234, 1.775, -7.258], [10.761, 4.443, -7.223], [12.3, 7.109, -7.222], [4.62, 4.438, -7.206], [6.146, 1.772, -5.353], [7.693, 4.449, -5.353], [9.222, 7.108, -5.376], [9.232, 1.774, -5.354], [10.763, 4.442, -5.34], [12.302, 7.107, -5.34], [3.077, 1.77, -5.37], [4.616, 4.44, -5.33], [6.158, 7.109, -5.37], [7.69, 0.893, -4.722], [9.225, 3.55, -4.722], [10.759, 6.221, -4.722], [1.541, 0.888, -4.728], [3.074, 3.546, -4.72], [4.62, 6.221, -4.72], [4.611, 0.886, -4.728], [6.158, 3.55, -4.721], [7.69, 6.221, -4.728], [7.69, 0.888, -2.832], [9.227, 3.552, -2.832], [10.765, 6.215, -2.832], [1.538, 0.888, -2.832], [3.076, 3.552, -2.832], [4.614, 6.215, -2.832], [4.614, 0.888, -2.832], [6.152, 3.552, -2.832], [7.69, 6.215, -2.832], [0.0, 0.0, -2.209], [1.538, 2.664, -2.209], [3.076, 5.327, -2.209], [3.076, 0.0, -2.209], [4.614, 2.664, -2.209], [6.152, 5.327, -2.209], [6.152, 0.0, -2.209], [7.69, 2.664, -2.209], [9.227, 5.327, -2.209], [0.0, 0.0, -0.315], [1.538, 2.664, -0.315], [3.076, 5.327, -0.315], [3.076, 0.0, -0.315], [4.614, 2.664, -0.315], [6.152, 5.327, -0.315], [6.152, 0.0, -0.315], [7.69, 2.664, -0.315], [9.227, 5.327, -0.315], [7.69, 0.888, 0.315], [9.227, 3.552, 0.315], [10.765, 6.215, 0.315], [1.538, 0.888, 0.315], [3.076, 3.552, 0.315], [4.614, 6.215, 0.315], [4.614, 0.888, 0.315], [6.152, 3.552, 0.315], [7.69, 6.215, 0.315], [7.69, 0.888, 2.203], [9.227, 3.552, 2.203], [10.765, 6.215, 2.203], [1.538, 0.888, 2.203], [3.076, 3.552, 2.203], [4.614, 6.215, 2.203], [4.614, 0.888, 2.203], [6.152, 3.552, 2.203], [7.69, 6.215, 2.203], [6.152, 1.776, 2.826], [7.69, 4.44, 2.826], [9.227, 7.103, 2.826], [9.227, 1.776, 2.826], [10.765, 4.44, 2.826], [12.303, 7.103, 2.826], [3.076, 1.776, 2.826], [4.614, 4.44, 2.826], [6.152, 7.103, 2.826], [6.151, 1.769, 4.717], [7.692, 4.438, 4.723], [9.23, 7.103, 4.716], [9.23, 1.776, 4.728], [10.765, 4.434, 4.727], [12.3, 7.104, 4.716], [3.073, 1.776, 4.728], [4.611, 4.437, 4.723], [6.151, 7.112, 4.726], [7.688, 0.885, 5.351], [9.223, 3.55, 5.361], [10.766, 6.214, 5.347], [1.538, 0.891, 5.377], [3.079, 3.551, 5.361], [4.608, 6.219, 5.351], [4.614, 0.884, 5.35], [6.152, 3.542, 5.35], [7.693, 6.22, 5.35], [6.151, 3.544, 7.234], [4.618, 6.212, 7.235], [7.684, 6.212, 7.234], [10.764, 6.253, 7.237], [4.651, 0.857, 7.239], [7.651, 0.857, 7.242], [9.263, 3.526, 7.263], [3.04, 3.525, 7.264], [1.538, 0.939, 7.292], [6.15, 5.321, 7.797], [12.302, 5.324, 7.844], [9.227, 5.324, 7.843], [4.611, 2.648, 7.856], [7.692, 2.649, 7.856], [3.078, 0.001, 7.862], [9.226, 0.001, 7.862], [10.764, 7.982, 7.896], [10.764, 2.677, 7.908], [9.437, 5.412, 9.71], [12.091, 5.402, 9.71], [7.676, 2.392, 9.721], [4.639, 2.388, 9.721], [3.284, 0.08, 9.731], [9.03, 0.089, 9.731], [10.76, 3.193, 9.902], [6.159, 5.264, 9.978], [10.77, 7.953, 10.297], [8.42, 3.976, 11.264], [3.89, 3.974, 11.26], [6.156, 7.826, 11.279], [4.014, 6.5, 11.387], [8.299, 6.501, 11.399], [6.157, 2.825, 11.413], [3.723, 1.352, 12.069], [8.594, 1.354, 12.069], [10.77, 5.15, 12.089], [6.158, 5.291, 12.598], [11.923, 7.284, 13.427], [6.158, 1.285, 13.428], [9.617, 7.283, 13.437], [5.012, 7.266, 13.596], [3.863, 5.278, 13.59], [8.45, 5.277, 13.601], [7.3, 7.266, 13.602], [2.692, 3.28, 13.613], [5.007, 3.3, 13.59], [7.306, 3.301, 13.594], [1.543, 1.282, 13.619], [9.619, 3.28, 13.622], [3.868, 1.275, 15.017], [6.154, 5.28, 15.19], [8.44, 1.273, 15.014], [10.769, 5.304, 15.028], [10.774, 7.949, 15.492], [8.453, 3.947, 15.611], [6.149, 7.939, 15.612], [3.857, 3.954, 15.594], [1.538, 2.612, 16.105], [3.837, 6.629, 16.083], [6.161, 2.6, 16.081], [8.475, 6.622, 16.083], [5.0, 0.621, 17.598], [7.304, 4.616, 17.643], [0.38, 0.621, 17.668], [2.688, 4.62, 17.612], [3.85, 2.608, 17.617], [6.157, 6.608, 17.645], [8.462, 2.605, 17.664], [10.769, 6.611, 17.592], [2.7, 0.619, 17.64], [5.007, 4.619, 17.624], [7.316, 0.624, 17.626], [9.618, 4.62, 17.633], [1.549, 2.622, 19.067], [3.846, 6.606, 19.057], [6.144, 2.621, 19.057], [8.458, 6.618, 19.097], [3.848, 1.289, 19.612], [6.144, 5.286, 19.627], [8.472, 1.276, 19.697], [10.776, 5.289, 19.604], [8.465, 3.929, 20.139], [10.791, 7.956, 20.124], [3.841, 3.957, 20.108], [6.133, 7.959, 20.173]]}, "structure_relaxed_in_r2scan": {"lattice_angstrom": [[9.227, 0.0, 0.0], [4.614, 7.991, 0.0], [0.917, 3.87, 36.499]], "species": ["Cu", "Cu", "Cu", "Cu", "Cu", "Cu", "Cu", "Cu", "Cu", "Cu", "Cu", "Cu", "Cu", "Cu", "Cu", "Cu", "Cu", "Cu", "Cu", "Cu", "Zr", "Zr", "Zr", "Zr", "Si", "Si", "Si", "Si", "Si", "Si", "Si", "Si", "C", "C", "C", "C", "C", "C", "C", "C", "C", "Si", "Si", "Si", "Si", "Si", "Si", "Si", "Si", "Si", "C", "C", "C", "C", "C", "C", "C", "C", "C", "Si", "Si", "Si", "Si", "Si", "Si", "Si", "Si", "Si", "C", "C", "C", "C", "C", "C", "C", "C", "C", "Si", "Si", "Si", "Si", "Si", "Si", "Si", "Si", "Si", "C", "C", "C", "C", "C", "C", "C", "C", "C", "Si", "Si", "Si", "Si", "Si", "Si", "Si", "Si", "Si", "C", "C", "C", "C", "C", "C", "C", "C", "C", "Si", "Si", "Si", "Si", "Si", "Si", "Si", "Si", "Si", "C", "C", "C", "C", "C", "C", "C", "C", "C", "Si", "Si", "Si", "Si", "Si", "Si", "Si", "Si", "Si", "C", "C", "C", "C", "C", "C", "C", "C", "C", "Si", "Si", "Si", "Si", "Si", "Si", "Si", "Si", "Si", "C", "C", "C", "C", "C", "C", "C", "C", "C", "Si", "Si", "Si", "Si", "Si", "Si", "Cu", "Zr", "Zr", "Cu", "Cu", "Cu", "Cu", "Cu", "Cu", "Zr", "Zr", "Zr", "Cu", "Cu", "Cu", "Cu", "Cu", "Cu", "Cu", "Cu", "Cu", "Cu", "Cu", "Cu", "Cu", "Cu", "Cu", "Cu", "Cu", "Cu", "Cu", "Cu", "Cu", "Zr", "Zr", "Zr", "Zr", "Cu", "Cu", "Cu", "Cu", "Cu", "Cu", "Cu", "Cu", "Cu", "Cu", "Cu", "Cu", "Cu", "Cu", "Cu", "Cu", "Cu", "Cu", "Cu", "Cu", "Zr", "Zr", "Zr", "Zr"], "cartesian_positions_angstrom": [[8.682, 2.086, -14.795], [5.225, 0.05, -14.778], [8.727, 6.087, -14.781], [7.54, 4.072, -14.761], [4.048, 2.084, -14.745], [6.371, 6.098, -14.752], [6.388, 2.082, -14.753], [0.624, 0.063, -14.76], [1.792, 2.106, -14.761], [11.02, 6.074, -14.731], [2.942, 4.105, -14.591], [4.073, 6.068, -14.579], [9.884, 4.106, -13.442], [7.526, 0.052, -13.435], [5.227, 4.075, -13.351], [2.888, 0.095, -13.201], [7.541, 2.75, -12.705], [10.12, 6.573, -12.56], [2.899, 2.839, -12.544], [5.164, 6.723, -12.544], [5.176, 1.3, -12.444], [7.613, 5.496, -12.444], [9.843, 1.42, -12.422], [3.089, 5.328, -11.103], [3.055, 0.017, -10.608], [7.68, 2.676, -10.406], [10.826, 7.914, -10.379], [9.333, 5.332, -10.375], [4.573, 2.788, -10.338], [1.61, 2.766, -10.334], [6.029, 5.318, -10.33], [4.567, 7.889, -10.33], [4.616, 0.905, -9.91], [7.682, 6.214, -9.905], [1.526, 0.9, -9.875], [9.239, 3.565, -9.729], [7.692, 0.885, -9.726], [10.788, 6.213, -9.695], [6.151, 3.561, -9.694], [3.085, 3.595, -9.66], [4.583, 6.196, -9.656], [4.614, 0.896, -7.934], [7.687, 6.219, -7.931], [1.535, 0.895, -7.915], [10.79, 6.208, -7.853], [9.235, 3.561, -7.85], [7.691, 0.886, -7.849], [3.079, 3.587, -7.829], [4.589, 6.203, -7.825], [6.151, 3.558, -7.832], [9.223, 7.112, -7.294], [3.078, 1.778, -7.28], [6.156, 7.11, -7.28], [6.143, 1.772, -7.256], [7.694, 4.457, -7.253], [9.234, 1.778, -7.253], [10.763, 4.446, -7.21], [12.302, 7.112, -7.207], [4.622, 4.44, -7.197], [6.146, 1.773, -5.355], [7.693, 4.45, -5.354], [9.221, 7.109, -5.373], [9.232, 1.777, -5.354], [10.763, 4.444, -5.334], [12.302, 7.108, -5.332], [3.077, 1.772, -5.366], [4.616, 4.441, -5.327], [6.158, 7.11, -5.366], [7.689, 0.895, -4.721], [9.225, 3.552, -4.721], [10.758, 6.222, -4.719], [1.54, 0.89, -4.727], [3.075, 3.549, -4.718], [4.619, 6.221, -4.718], [4.612, 0.888, -4.728], [6.158, 3.551, -4.722], [7.69, 6.221, -4.728], [7.69, 0.888, -2.832], [9.227, 3.552, -2.832], [10.765, 6.215, -2.832], [1.538, 0.888, -2.832], [3.076, 3.552, -2.832], [4.614, 6.215, -2.832], [4.614, 0.888, -2.832], [6.152, 3.552, -2.832], [7.69, 6.215, -2.832], [0.0, 0.0, -2.209], [1.538, 2.664, -2.209], [3.076, 5.327, -2.209], [3.076, 0.0, -2.209], [4.614, 2.664, -2.209], [6.152, 5.327, -2.209], [6.152, 0.0, -2.209], [7.69, 2.664, -2.209], [9.227, 5.327, -2.209], [0.0, 0.0, -0.315], [1.538, 2.664, -0.315], [3.076, 5.327, -0.315], [3.076, 0.0, -0.315], [4.614, 2.664, -0.315], [6.152, 5.327, -0.315], [6.152, 0.0, -0.315], [7.69, 2.664, -0.315], [9.227, 5.327, -0.315], [7.69, 0.888, 0.315], [9.227, 3.552, 0.315], [10.765, 6.215, 0.315], [1.538, 0.888, 0.315], [3.076, 3.552, 0.315], [4.614, 6.215, 0.315], [4.614, 0.888, 0.315], [6.152, 3.552, 0.315], [7.69, 6.215, 0.315], [7.69, 0.888, 2.203], [9.227, 3.552, 2.203], [10.765, 6.215, 2.203], [1.538, 0.888, 2.203], [3.076, 3.552, 2.203], [4.614, 6.215, 2.203], [4.614, 0.888, 2.203], [6.152, 3.552, 2.203], [7.69, 6.215, 2.203], [6.152, 1.776, 2.826], [7.69, 4.44, 2.826], [9.227, 7.103, 2.826], [9.227, 1.776, 2.826], [10.765, 4.44, 2.826], [12.303, 7.103, 2.826], [3.076, 1.776, 2.826], [4.614, 4.44, 2.826], [6.152, 7.103, 2.826], [6.152, 1.77, 4.717], [7.691, 4.436, 4.724], [9.229, 7.101, 4.716], [9.229, 1.776, 4.726], [10.766, 4.435, 4.724], [12.302, 7.101, 4.716], [3.075, 1.775, 4.726], [4.613, 4.437, 4.724], [6.152, 7.108, 4.727], [7.687, 0.882, 5.344], [9.222, 3.552, 5.35], [10.765, 6.215, 5.341], [1.538, 0.887, 5.363], [3.082, 3.552, 5.349], [4.611, 6.217, 5.352], [4.617, 0.882, 5.344], [6.152, 3.542, 5.356], [7.693, 6.216, 5.352], [6.153, 3.54, 7.247], [4.617, 6.215, 7.242], [7.686, 6.214, 7.243], [10.766, 6.254, 7.229], [4.65, 0.859, 7.234], [7.655, 0.859, 7.234], [9.264, 3.531, 7.249], [3.041, 3.531, 7.246], [1.539, 0.938, 7.272], [6.151, 5.32, 7.826], [12.296, 5.325, 7.833], [9.234, 5.324, 7.835], [4.603, 2.645, 7.85], [7.702, 2.644, 7.851], [3.077, 0.007, 7.853], [9.226, 0.008, 7.852], [10.766, 7.985, 7.917], [10.767, 2.68, 7.876], [9.433, 5.347, 9.691], [12.097, 5.338, 9.689], [7.785, 2.44, 9.705], [4.516, 2.433, 9.703], [3.224, 0.095, 9.709], [9.1, 0.101, 9.71], [10.794, 3.155, 9.892], [6.14, 5.246, 10.005], [10.77, 7.945, 10.354], [8.382, 4.002, 11.291], [3.91, 3.995, 11.286], [6.153, 7.793, 11.292], [3.953, 6.531, 11.337], [8.333, 6.524, 11.345], [6.148, 2.732, 11.322], [3.73, 1.34, 12.054], [8.562, 1.337, 12.067], [10.762, 5.173, 12.091], [6.162, 5.289, 12.598], [11.928, 7.28, 13.434], [6.155, 1.29, 13.417], [9.608, 7.283, 13.429], [5.012, 7.258, 13.582], [3.865, 5.278, 13.57], [8.45, 5.28, 13.588], [7.301, 7.27, 13.585], [2.695, 3.28, 13.587], [5.009, 3.298, 13.557], [7.297, 3.302, 13.572], [1.536, 1.279, 13.596], [9.609, 3.281, 13.592], [3.866, 1.279, 14.997], [6.153, 5.277, 15.184], [8.44, 1.271, 15.005], [10.771, 5.299, 15.012], [10.766, 7.945, 15.483], [8.452, 3.943, 15.603], [6.148, 7.938, 15.607], [3.851, 3.944, 15.588], [1.529, 2.607, 16.107], [3.828, 6.624, 16.07], [6.158, 2.59, 16.065], [8.474, 6.62, 16.071], [5.008, 0.622, 17.636], [7.308, 4.619, 17.662], [0.388, 0.623, 17.688], [2.69, 4.618, 17.646], [3.854, 2.608, 17.651], [6.161, 6.612, 17.665], [8.464, 2.611, 17.683], [10.772, 6.615, 17.628], [2.706, 0.62, 17.674], [5.011, 4.619, 17.649], [7.321, 0.623, 17.646], [9.622, 4.621, 17.664], [1.556, 2.626, 19.096], [3.848, 6.595, 19.075], [6.143, 2.623, 19.087], [8.461, 6.619, 19.142], [3.844, 1.272, 19.673], [6.152, 5.292, 19.678], [8.47, 1.271, 19.716], [10.766, 5.292, 19.664], [8.464, 3.916, 20.182], [10.791, 7.953, 20.164], [3.835, 3.95, 20.145], [6.115, 7.962, 20.214]]}}], "notes_on_the_results": {"notes": ["the search could add or remove atoms at the chemical potentials given, as if from a reservoir, and the interface energy includes what that gained; had the two crystals been their only source, with pure elements left over, the same cells would give 1.84 J/m², or less if those elements reacted in turn"]}, "run_times": ["structure search with the learned potential PET-MAD, 2 runs (189 to 234 atoms): 1,057 to 1,679 s each on 16 vCPUs (AMD EPYC).", "r²SCAN relaxation in our DFT code, 2 runs (189 to 234 atoms): 227 to 400 s each on 16 vCPUs (AMD EPYC).", "r²SCAN single point in our DFT code (189 atoms): 1,208 s on 16 vCPUs (AMD EPYC).", "r²SCAN single point in our DFT code (234 atoms): 439 s on 16 vCPUs (AMD EPYC)."]}